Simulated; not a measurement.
{"series": "Knocking W, kicked with any ligands of its own, off bare W(110), along the normal, after a modification (4 in the cell, or 4.7 per nm²)", "what_changes": "the modifier, and with it the site", "about": "These values are gathered from the members' own records, and the series may have further members that aren't given here. A pair of members is compared in the methods that have both. The methods disagree on it if two put it in opposite orders, each by more than any stated margin, and it's otherwise too close to tell if one is within that margin. Signs are counted likewise. A percentage is null where the mean size is within the margin. Agreement between methods doesn't show that they're right.", "quantities": [{"quantity": "the least kick that takes it off, in eV", "methods_and_checks": ["Molecular dynamics in r²SCAN in VASP, on few k-points, with each threshold found to within 3%. Where surfaces are compared, each has one site, chosen for its few bonds to the host, and beside a foreign atom if any is. It needn't be the easiest site. A group's atoms all get the same velocity, and the threshold for a recoil of just one of them could be quite different. A sample was searched again in other functionals. Three thresholds in r²SCAN were checked against electron-beam damage. A threshold's largest part is the energy to free an atom, which was checked by 24 elements' cohesive energies, without zero-point or spin–orbit terms. In r²SCAN those are a mean of 0.36 eV (6%) off, and the differences between elements 0.51 eV (25%), of which 94% have the right sign. The three thresholds meet the marks that were set beforehand, but those differences miss theirs, of 20%, so a comparison between elemental solids is rough."], "members": [{"member": "added Cl: W from atom 50, with 12 bonds to Cl and W", "note": "It probably has to squeeze past another atom.", "r²SCAN": 13.0}, {"member": "added F: W from atom 48, with 11 bonds to F and W", "note": "It probably has to squeeze past another atom.", "r²SCAN": 11.1}, {"member": "added H: W from atom 48, with 12 bonds to H and W", "note": "It probably has to squeeze past another atom. Its own record lists doubts.", "r²SCAN": 11.2}, {"member": "added O: W from atom 54, with 12 bonds to O and W", "note": "It probably has to squeeze past another atom.", "r²SCAN": 12.2}]}, {"quantity": "the frozen removal energy, in eV", "methods_and_checks": ["In VASP, on few k-points. The energy to take the kicked atoms far away with every atom frozen, theirs and the slab's, as single points on the r²SCAN structure. The slab and the free atoms are each neutral, and each the lowest that a few starting spins led to. The other methods start from r²SCAN's electronic states, and only rVV10 has long-range dispersion. Nothing relaxes, so it's more than a desorption energy. It can't be measured."], "members": [{"member": "added Cl: W from atom 50, with 12 bonds to Cl and W", "r²SCAN": 9.29, "r²SCAN+rVV10": 9.73, "PBEsol": 10.76, "RPBE": 8.63}, {"member": "added F: W from atom 48, with 11 bonds to F and W", "r²SCAN": 9.47, "r²SCAN+rVV10": 9.89, "PBEsol": 10.8, "RPBE": 8.73}, {"member": "added H: W from atom 48, with 12 bonds to H and W", "note": "Its own record lists doubts.", "r²SCAN": 10.29, "r²SCAN+rVV10": 10.69, "PBEsol": 11.58, "RPBE": 9.59}, {"member": "added O: W from atom 54, with 12 bonds to O and W", "r²SCAN": 10.97, "r²SCAN+rVV10": 11.39, "PBEsol": 12.21, "RPBE": 10.0}], "agreement": {"margin": 0.1, "all methods": {"on_each_member's_sign": {"agree": 4, "disagree": 0}, "on_each_pair's_order": {"agree": 5, "disagree": 0, "too_close_to_tell": 1}}, "r²SCAN+rVV10 against r²SCAN": {"on_each_member's_sign": {"agree": 4, "disagree": 0}, "on_each_pair's_order": {"agree": 6, "disagree": 0}, "mean_difference": 0.42, "mean_absolute_difference_as_percent_of_the_mean_size": 4.2, "mean_absolute_difference_in_changes_between_members_as_percent_of_their_mean_size": 2.0}, "PBEsol against r²SCAN": {"on_each_member's_sign": {"agree": 4, "disagree": 0}, "on_each_pair's_order": {"agree": 5, "disagree": 0, "too_close_to_tell": 1}, "mean_difference": 1.33, "mean_absolute_difference_as_percent_of_the_mean_size": 13.3, "mean_absolute_difference_in_changes_between_members_as_percent_of_their_mean_size": 12.5}, "RPBE against r²SCAN": {"on_each_member's_sign": {"agree": 4, "disagree": 0}, "on_each_pair's_order": {"agree": 5, "disagree": 0, "too_close_to_tell": 1}, "mean_difference": -0.767, "mean_absolute_difference_as_percent_of_the_mean_size": 7.7, "mean_absolute_difference_in_changes_between_members_as_percent_of_their_mean_size": 16.6}}}]}